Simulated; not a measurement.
{"formula": "ScPd", "space_group": "Pm-3m", "property": "relaxed structure and formation energy", "method": {"name": "r²SCAN", "program": "dft", "known_error": "On alloys and other crystals with few anions or none in our tests, it missed measured formation enthalpies by 0.05 eV per atom and volumes by 1.5% on average."}, "notes": ["A learned potential took the relaxation's first steps, and DFT finished it. No distortion of lower symmetry was looked for, except any that an order of spins or orbitals brings, so the crystal may be unstable against one.", "The hull is built from a list of measured and predicted phases of these elements, in the same method. Most of those were relaxed by a learned potential and then loosely by DFT, which in a few left the potential's cell as it was.", "In our tests the cohesive energies of 22 transition metals missed by 0.4 eV per atom on average, and a compound carries its elements' errors in proportion.", "The states at the Fermi level are averaged over about 0.1 eV."], "caution": "Some of these results are doubtful; see the notes after them.", "structure": {"cell": {"a": 3.294}, "sites": [["Sc", "1a", 0, 0, 0], ["Pd", "1b", 0.5, 0.5, 0.5]], "relaxed_in": "r²SCAN", "before_relaxation": {"source": "a measured one from the Crystallography Open Database", "space_group": "Pm-3m", "cell": {"a": 3.283}, "sites": [["Sc", "1a", 0, 0, 0], ["Pd", "1b", 0.5, 0.5, 0.5]]}}, "values": {"formation_energy_eV_per_atom": -0.908, "energy_above_hull_meV_per_atom": 0, "cohesive_energy_eV_per_atom": 4.97, "band_gap_eV": 0.0, "states_at_fermi_level_per_eV_per_atom": 0.6, "unenhanced_sommerfeld_coefficient_mJ_per_K2_per_mol_of_atoms": 1.41, "density_g_per_cm3": 7.03, "volume_Å3_per_atom": 17.87, "magnetic_order": "none", "dimensions_of_bonding": 3, "is_polar": false, "nearest_neighbours_Å": {"Sc–Pd": 2.85}, "neighbours": {"Sc": "8 Pd at 2.85 Å and 6 Sc at 3.29 Å", "Pd": "8 Sc at 2.85 Å and 6 Pd at 3.29 Å"}, "lowest_mixture_of_other_formulas": [{"formula": "Sc6Pd5", "space_group": "P2/m", "share_of_atoms": 0.611, "formation_energy_eV_per_atom": -0.794, "structure_is_from": "Alexandria"}, {"formula": "Sc3Pd4", "space_group": "R-3", "share_of_atoms": 0.389, "formation_energy_eV_per_atom": -0.918, "structure_is_by_analogy": true}], "energy_above_that_mixture_meV_per_atom": -66}, "measured": ["Measured at an unlisted temperature: a = 3.283 Å (Transactions of the Metallurgical Society of AIME 224, 1082, 1962; COD 1523179). The relaxed volume is 1.0% larger.", "The measured enthalpy of formation is −0.925 ± 0.023 eV per atom, by direct synthesis calorimetry, taken here to be of the form with space group Pm-3m (Selhaoui and Kleppa, Journal of Alloys and Compounds, 1993).", "A measured enthalpy of formation is usually for about 298 K, and from the elements in their standard states. It includes zero-point motion and the heat that the compound and its elements take up from 0 K, which a calculated formation energy leaves out.", "Measured: Sommerfeld coefficient 1.84 mJ/(K²·mol of atoms) (CsCl type).", "Measured: band gap 0 eV (CsCl type, a metal, no gap).", "Measured: formation enthalpy -178.6 kJ/mol (powder, direct synthesis calorimetry).", "Measured: formation enthalpy -179 kJ/mol, or -0.926 eV/atom.", "Measured: volume 17.69 Å³/atom (diffraction)."], "notes_on_the_results": {"notes": ["The formation energy is relative to hcp Sc (ferromagnetic in r²SCAN, unlike the real metal; the moments lower it by about 40 meV per atom) and fcc Pd (ferromagnetic in r²SCAN, unlike the real metal; the moments lower it by about 10 meV per atom).", "Learned potentials relaxed some other structures of this formula and put them higher, and DFT didn't calculate them, so one may still be lower. The nearest is in space group Cmcm, and is estimated to lie about 35 meV per atom higher.", "The relaxed crystal is itself among the listed phases, one from the Materials Project, and the Materials Project or the COD lists a sample in its space group.", "No lower state came from starting with parallel or opposed spins."]}, "run_times": {"relaxation_and_ground_state": ["r²SCAN single point, 9 runs: from 2 s (2 atoms, 256 k-points, spin-polarised) to 15 s (4 atoms, 1,024 k-points, spin-polarised, light settings) on 4 vCPUs (AMD EPYC), summing to 45 s.", "r²SCAN relaxation, 2 runs (2 atoms): 5 s (2,916 k-points, 2 steps) and 15 s (5,488 k-points, 4 steps) on 4 vCPUs (AMD EPYC).", "r²SCAN single point with band energies (2 atoms, 1,372 k-points, bands at 204 k-points): 3 s on 4 vCPUs (AMD EPYC).", "Together these used 4.5 vCPU-minutes."]}}